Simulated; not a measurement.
{"formula": "GaP", "space_group": "F-43m", "property": "sound speeds, the Debye temperature, and rough estimates of the thermal conductivity", "method": {"name": "Christoffel's equation for sound, starting from the crystal as relaxed in revPBE+D3", "program": "dft", "run_in": "revPBE+D3", "by_quantity": ["Debye temperature, longitudinal speed of sound, transverse speed of sound: revPBE+D3, from the elastic constants"], "in_general": "The elastic constants, from strained cells in the ground state's own method, give the speeds and the Debye temperature. Cahill's model gives the conductivity of a glass, and Slack's formula a rough one for the crystal, with no scattering calculated and the anharmonicity guessed from Poisson's ratio. In our test on 51 measured crystals, with r²SCAN's elastic constants, Slack's was typically off by a factor of 2.6, either way. The ground state's own program gives the stresses. Our own scripts fit the elastic constants to them, and apply the published formulas."}, "values": {"longitudinal_sound_speed_of_a_polycrystal_in_km/s": 6.13, "shear_sound_speed_of_a_polycrystal_in_km/s": 3.56, "Debye_mean_of_the_sound_speeds_in_km/s": 3.92, "highest_sound_speed_in_any_direction_in_km/s": 6.52, "lowest_sound_speed_in_any_direction_in_km/s": 2.94, "acoustic_impedance_of_a_polycrystal_in_MRayl": 25.7, "Debye_temperature_from_the_elastic_constants_in_K": 431, "least_lattice_thermal_conductivity_at_300_K_by_Cahill's_model_in_W/(m_K)": 0.88, "lattice_thermal_conductivity_at_300_K_by_Slack's_formula_in_W/(m_K)": 33.8}, "structure": {"cell": {"a": 5.42}, "sites": [["Ga", "4a", 0, 0, 0], ["P", "4c", 0.25, 0.25, 0.25]], "relaxed_in": "revPBE+D3", "starting_structure": "a measured one from the Crystallography Open Database"}, "notes_on_the_results": {"notes": ["Sound, from the elastic constants by the DFT code's revPBE+D3: in a polycrystal 6.13 km/s lengthwise and 3.56 in shear, from a bulk modulus of 86.6 GPa, a shear modulus of 53.3 GPa and a density of 4.20 g/cm³. Its acoustic impedance is 25.7 MRayl.", "The three waves' speeds in km/s are 5.67, 4.05 and 4.05 along a. Over all directions they range from 2.94 to 6.52.", "Debye temperature: 431 K, from a mean speed of 3.92 km/s, which is over the single crystal's directions and weights the slowest waves most.", "Cahill's model gives 0.88 W/(m K) at 300 K for the conductivity that its lattice would have as a glass, which is roughly the least that it could have.", "Slack's formula gives 34 W/(m K) at 300 K, for 2 atoms in the primitive cell and a Grüneisen parameter of 1.47, which is only guessed from Poisson's ratio, 0.24. No scattering of phonons was calculated."]}, "run_times": {"this_calculation": ["revPBE+D3 relaxation in a fixed cell for the elastic constants, 2 runs (2 atoms, 432 k-points, 3 steps): 4 s each on 4 vCPUs (Intel Xeon)."]}}